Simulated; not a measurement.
{"formula": "MnVF4", "space_group": "P2_1/c", "property": "orbital make-up of the electronic states", "method": {"name": "r²SCAN+U (U = 1.7 eV on Mn and 1 eV on V), with Löwdin's projections of the states", "program": "our DFT code", "known_error": "In our tests on eleven compounds of Cr to Ni, VASP's U, which acts on other orbitals than our DFT code's, gave the d states 1 to 9 points more of the valence edge, in one made the lowest empty state another band's, and moved the d states' centre up by up to 0.4 eV and the anion's p down by up to 0.6 in the five where those were compared, while another choice of orbitals often changes a share by 10 to 60% of itself."}, "notes": ["Our DFT code projects the states on free atoms' orbitals, made orthogonal by Löwdin's method, and our own script averages over energy, so counts and shares are approximate.", "A shell's centre is the mean energy of the middle 80% of its filled states, over all its element's atoms, and its marks are the means around their 10% and 90% points. Its count includes its share of the bonds, so a formally empty shell has one too.", "What a shell has below the lowest energy that is counted, as in the 2s bands of N, O and F, is left out, so its count can be short.", "Energies are from the valence-band top, and states are counted down to −12 eV. A shell may have gaps between its marks, so its centre is a mean and needn't be a level. Weight in a distant band can pull a mark far out, and the centre too.", "The U lowers the filled states of the shell that it acts on and raises the empty ones, so these figures depend on its size.", "The shares of the highest filled and the lowest empty state are means over any states that are degenerate with them. Those within 0.3 eV can differ, since a flatter band nearby can outweigh that state.", "The remaining notes are on the crystal's structure and ground state.", "In our tests on five chlorides and bromides, the gap in r²SCAN with a U was up to 1.5 eV too narrow. We have tested no fluoride, whose gap may be several eV too narrow.", "r²SCAN+U can choose the wrong magnetic order, or give one to a crystal that really has none."], "caution": "Some of these results are doubtful; see the notes after them.", "structure": {"cell": {"a": 5.859, "b": 4.841, "c": 5.847, "beta": 111.51}, "sites": [["Mn", "2a", 0, 0, 0], ["V", "2d", 0.5, 0, 0.5], ["F", "4e", 0.1548, 0.1887, 0.3526], ["F", "4e", 0.35, 0.6981, 0.6577]], "relaxed_in": "r²SCAN+U (U = 1.7 eV on Mn and 1 eV on V)", "starting_structure": "a calculated one from the Alexandria database"}, "values": {"filled_shells": {"Mn 3d": {"electrons_per_atom": 5.1, "centre_eV": -3.74, "lower_mark_eV": -7.2, "upper_mark_eV": -2.3}, "V 3d": {"electrons_per_atom": 3.4, "centre_eV": -0.69, "lower_mark_eV": -6.6, "upper_mark_eV": 0.0}, "F 2p": {"electrons_per_atom": 5.7, "centre_eV": -6.51, "lower_mark_eV": -7.8, "upper_mark_eV": -5.2}}, "shares_within_0.3_eV_of_the_valence_band_top_percent": {"V 3d": 92, "F 2p": 6, "the rest": 1}, "shares_within_0.3_eV_of_the_conduction_band_bottom_percent": {"F 2p": 2, "Mn 3d": 2, "V 3d": 2, "the rest": 94}, "shares_of_the_highest_filled_state_percent": {"V 3d": 92, "F 2p": 8, "the rest": 1}, "shares_of_the_lowest_empty_state_percent": {"V 3d": 2, "Mn 3d": 1, "F 2p": 1, "the rest": 96}}, "ground_state": {"method": "r²SCAN+U", "program": "our DFT code", "energy_above_hull_meV_per_atom": 2, "magnetic_order": "antiferromagnetic"}, "notes_on_the_results": {"notes": ["The rest of the states lies in shells that aren't named, such as most elements' outer s, or in no orbital, as between the atoms. At the conduction-band bottom it is so large that the named shells are a poor description. Most metals' empty p shells aren't projected on, so their neighbours' counts and shares take in part of that weight.", "The remaining notes are on the crystal's structure and ground state.", "In rougher runs, whose k-points may differ, another magnetic order has nearly the lowest one's energy, and a gap in r²SCAN+U that is about 0.3 eV narrower."]}, "run_times": {"this_property": ["Our DFT code, r²SCAN+U single point with density of states (12 atoms, 5×5×5 k-mesh, 1,200-point k-mesh for the density of states, spin-polarised): 83 s on 16 vCPUs (AMD EPYC)."]}}